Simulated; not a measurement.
{"formula": "Ac3Bi2Te", "space_group": "Immm", "property": "optical response and colour of a metal", "method": {"name": "r²SCAN+rVV10", "program": "dft", "known_error": "In our tests on 21 metals, its reflectance near 633 nm missed the measured one by 4 percentage points in the median, but by 19 to 28 in copper, TiN and AuAl₂, and in an earlier test by 38 in VN."}, "notes": ["The spectrum is that of independent particles, without local fields or spin–orbit coupling. The free electrons' damping isn't calculated, but taken as 0.1 eV. The transitions between bands are smeared by 0.1 eV, and their lifetimes, which would smooth peaks and dips, are left out.", "A reflectance is a flat surface's at normal incidence, and the colour is that of its mirror reflection in daylight. They and ε are means over polarisations. The film is free-standing and has that mean ε, and the sunlight is AM1.5G. The sphere is far smaller than the wavelength, and a value for a range is a mean over photon energy.", "The lowest plasmon is taken as the first energy at which ε₁ rises through zero with an ε₂ under 2, or under 5 if that zero is sharp. The strongest peak of energy loss can lie far higher."], "structure": {"cell": {"a": 4.819, "b": 6.801, "c": 14.413}, "sites": [["Ac", "2a", 0, 0, 0], ["Ac", "4i", 0, 0, 0.3308], ["Bi", "4j", 0.5, 0, 0.1659], ["Te", "2d", 0.5, 0, 0.5]], "relaxed_in": "r²SCAN+rVV10", "starting_structure": "a calculated one from the Alexandria database"}, "values": {"unscreened_plasma_energy_of_free_electrons_eV": 3.41, "least_unscreened_plasma_energy_over_polarisations_eV": 3.35, "polarisation_of_plasmon_and_onset": "none, as they are those of the mean ε", "lowest_plasmon_eV": 1.06, "interband_onset_eV": null, "width_of_clear_window_above_plasmon_eV": 0.49, "reflectance_percent": {"450 nm": 35, "550 nm": 33, "633 nm": 32, "650 nm": 32}, "permittivity_at_633_nm": {"ε1": 11, "ε2": 6.1}, "interband_ε2": {"0.5 eV": 0.86, "0.75 eV": 0.28, "1 eV": 0.15, "1.25 eV": 0.1, "1.5 eV": 0.55, "2 eV": 6.3, "3 eV": 9.8, "5 eV": 11}, "colour_CIELAB": {"L*": 64, "a*": 1, "b*": -3, "C*": 3}, "sunlight_absorbed_by_an_opaque_piece_percent": 65, "daylight_through_a_10_nm_film_percent": 46, "width_of_hyperbolic_range_eV": 0.0, "absorption_of_a_small_sphere_in_water_um2_per_um3": {"400 to 700 nm": 9.1, "700 to 1350 nm": 7.9}, "mean_interband_ε2_from_800_to_2500_nm": 0.28}, "ground_state": {"method": "r²SCAN+rVV10", "program": "dft", "energy_above_hull_meV_per_atom": 0, "magnetic_order": "none"}, "notes_on_the_results": {"notes": ["The free electrons' plasma energy is 3.41 eV (3.3 along a, 3.5 along b and 3.4 along c). With the transitions between bands, the lowest plasmon lies at 1.06 eV, where the mean ε₁ rises through zero and ε₂, with the free electrons' part, is 1.1. By axis, the lowest plasmons are: 1.06 eV along a, 1.06 eV along b and 1.07 eV along c.", "Up to 8 eV, the mean ε₂ of the transitions between bands has a local peak of 11 at 4.2 eV. It is already over 1 at 0.3 eV, the lowest energy that is looked at, so no onset is given. But it falls under 1 higher up. Counting only energies below 5 eV, it stays there longest from 0.48 eV, and that stretch ends at 1.55 eV. It stays under 1 from the plasmon up to 1.55 eV, which is a clear window of 0.49 eV.", "Between 0.5 and 5 eV, a small sphere of it in water absorbs with its most prominent peak at 0.94 eV, where its cross-section for each volume is 63 μm² per μm³ and ε is −3.3 + 1.5i for the polarisation that absorbs most. The sphere's plasmon needs ε₁ near −3.5 and a small ε₂.", "From 5.03 eV to 5.31 eV, ε₁ is negative for one polarisation and positive for another. But to count as hyperbolic it has to be larger in size than ε₂ in both, and no such range is 0.05 eV wide. Within that stretch it comes nearest at 5.12 eV, where ε is −0.68 + 11i along a, 0.65 + 11i along b and −0.26 + 11i along c."]}, "run_times": {"this_property": ["r²SCAN+rVV10 single point with independent-particle optics (6 atoms, 243 k-points, 99 empty bands, k·p interpolation between the k-points): 52 min on 4 vCPUs (Intel Xeon)."]}}